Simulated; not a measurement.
{"formula": "YGa3Al2", "space_group": "C2/c", "property": "electric field gradients and quadrupole couplings", "method": {"name": "r²SCAN", "program": "dft", "known_error": "In our tests on 74 crystals, 83 quadrupole couplings of various elements lay typically 10% from the measured ones, and within 25% four times in five, though small ones can be far off."}, "notes": ["The gradients are for atoms at rest. Vzz is the tensor's principal value of largest size. A coupling is the size of eQVzz/h, for the isotope's tabulated quadrupole moment Q (Stone, IAEA, INDC(NDS)-0833, 2021). A site's number counts its element's sites in the structure's order."], "caution": "Some of these results are doubtful; see the notes after them.", "values": {"sites": {"Y": {"Vzz_1e21_V_per_m2": 1.45, "asymmetry": 0.48}, "Ga1": {"Vzz_1e21_V_per_m2": -7.03, "asymmetry": 0.92, "isotope": "69Ga", "quadrupole_coupling_size_MHz": 29.1, "highest_NQR_line_MHz": 16.5}, "Ga2": {"Vzz_1e21_V_per_m2": 4.23, "asymmetry": 0.96, "isotope": "69Ga", "quadrupole_coupling_size_MHz": 17.5, "highest_NQR_line_MHz": 9.99}, "Al": {"Vzz_1e21_V_per_m2": 0.95, "asymmetry": 0.77, "Vzz_axis": "at 57° to its shortest bond (to Ga)", "isotope": "27Al", "quadrupole_coupling_size_MHz": 3.35, "highest_NQR_line_MHz": 0.921}}}, "structure": {"cell": {"a": 5.535, "b": 16.128, "c": 5.474, "beta": 110.68}, "sites": [["Y", "4e", 0, 0.165, 0.25], ["Ga", "4e", 0, 0.7389, 0.25], ["Ga", "8f", 0.1711, 0.3574, 0.1446], ["Al", "8f", 0.2407, 0.5005, 0.4513]], "relaxed_in": "r²SCAN", "starting_structure": "a calculated one from the Alexandria database"}, "ground_state": {"method": "r²SCAN", "program": "dft", "energy_above_hull_meV_per_atom": 95, "magnetic_order": "none"}, "notes_on_the_results": {"notes": ["By Löwdin's projections, Al's p orbital along the axis of Vzz holds 0.64 electrons, and the two across it 0.72 each on average. These counts move charge from anions to cations, so they compare only between sites with like neighbours, and to about 0.03 electron. In our tests an imbalance of under 0.2 electron followed the gradient poorly.", "At Y, Ga1 and Ga2, a coarser mesh of k-points may change the gradient by up to a quarter, or by 0.04 × 10²¹ V/m² where it is small.", "Where the asymmetry is near 1, Vzz's sign and axis say little."]}, "run_times": {"this_property": ["r²SCAN single point with electric field gradients, 2 runs (12 atoms): 23 s (800 k-points) and 23 s (360 k-points) on 16 vCPUs (Intel Xeon).", "r²SCAN single point (12 atoms, 360 k-points): 23 s on 16 vCPUs (Intel Xeon).", "Together these used 18 vCPU-minutes."]}}